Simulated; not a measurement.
{"formula": "Ca2Au6Ge3", "space_group": "P-62m", "property": "optical response and colour of a metal", "method": {"name": "r²SCAN", "program": "our DFT code", "known_error": "In our tests on 21 metals, its reflectance near 633 nm missed the measured one by 4 percentage points in the median, but by 19 to 28 in copper, TiN and AuAl₂, and in an earlier test by 38 in VN."}, "notes": ["The spectrum is that of independent particles, without local fields or spin–orbit coupling. The free electrons' damping isn't calculated, but taken as 0.1 eV. The transitions between bands are smeared by 0.1 eV, and their lifetimes, which would smooth peaks and dips, are left out.", "A reflectance is a flat surface's at normal incidence, and the colour is that of its mirror reflection in daylight. They and ε are means over polarisations. The film is free-standing and has that mean ε, and the sunlight is AM1.5G. The sphere is far smaller than the wavelength, and a value for a range is a mean over photon energy. The dip is the lowest clear local minimum from 390 to 750 nm, and its place is only rough.", "r²SCAN puts the filled d bands of Au too high, so any transitions from them begin too low, in a true metal by some tenths of an eV.", "The lowest plasmon is taken as the first energy at which ε₁ rises through zero with an ε₂ under 2, or under 5 if that zero is sharp. The strongest peak of energy loss can lie far higher. Over 8 eV ε₁ often grazes zero, so the plasmon can be many eV wide, and another zero could have counted. Its energy hasn't been tested against measurement."], "structure": {"cell": {"a": 7.697, "c": 4.44}, "sites": [["Ca", "2c", "1/3", "2/3", 0], ["Au", "3f", 0.2122, 0, 0], ["Au", "3g", 0.6867, 0, 0.5], ["Ge", "3g", 0.3643, 0, 0.5]], "relaxed_in": "r²SCAN", "starting_structure": "a calculated one from the Alexandria database"}, "values": {"unscreened_plasma_energy_of_free_electrons_eV": 3.94, "least_unscreened_plasma_energy_over_polarisations_eV": 3.0, "polarisation_of_plasmon_and_onset": "along c", "lowest_plasmon_eV": 11.44, "interband_onset_eV": null, "reflectance_percent": {"450 nm": 48, "550 nm": 57, "633 nm": 61, "650 nm": 62}, "permittivity_at_633_nm": {"ε1": -6.2, "ε2": 20}, "dip_in_reflectance": {"wavelength_nm": 410, "reflectance_percent": 41}, "interband_ε2": {"0.5 eV": 49, "0.75 eV": 41, "1 eV": 46, "1.25 eV": 30, "1.5 eV": 22, "2 eV": 20, "3 eV": 8.0, "5 eV": 5.7}, "plasmonic_quality_−ε1/ε2_at_633_nm": 0.31, "colour_CIELAB": {"L*": 81, "a*": -2, "b*": 9, "C*": 9}, "sunlight_absorbed_by_an_opaque_piece_percent": 37, "daylight_through_a_10_nm_film_percent": 27, "width_of_hyperbolic_range_eV": 0.0, "absorption_of_a_small_sphere_in_water_um2_per_um3": {"400 to 700 nm": 23, "700 to 1350 nm": 4.4}, "mean_interband_ε2_from_800_to_2500_nm": 37}, "ground_state": {"method": "r²SCAN", "program": "our DFT code", "energy_above_hull_meV_per_atom": 26, "magnetic_order": "none"}, "repeats": [{"of": "a metal's optical spectrum", "report": ["Where the record gives no value, any figure that this repeat has for it isn't a value either.", "Optical spectrum by independent particles, in VASP with r²SCAN, on the structure that r²SCAN relaxed in our DFT code, without local fields or spin–orbit coupling. It takes from our DFT code what the highest bands add to ε₁. The free electrons' damping isn't calculated, but taken as 0.1 eV. VASP smears the transitions by 0.23 eV, against 0.1 in our DFT code, so more of the lowest ones' absorption can show at 0.5 eV.", "The free electrons' plasma energy is 3.80 eV (3.0 across c and 5.0 along c). The plasmon is given for light polarised along c, where the crystal conducts best. That polarisation's ε₁ first rises through zero at 2.67 eV, but with an ε₂ of 8.5 that is too damped to count as a plasmon. The lowest zero that is sharp, or has little loss, is the plasmon at 11.37 eV.", "The transitions between bands give a mean ε₂ of 62 at 0.5 eV, 42 at 1 eV, 19 at 2 eV, 8.8 at 3 eV and 5.9 at 5 eV. For light polarised along c, their ε₂ is already over 1 at 0.3 eV, the lowest energy that is looked at, so no onset is given. A clear window, in which it stays under 1 just above the plasmon, is looked for only where the plasmon lies under 5 eV.", "At 633 nm (1.96 eV) the mean ε is −5.6 + 19i, so that −ε₁/ε₂ is 0.29, and a flat surface reflects 60%, as a mean over polarisations. By axis it reflects 62% across c and 55% along c, a contrast of 7 points.", "It reflects 49% at 450 nm, 57% at 550 nm and 61% at 650 nm. In daylight that is a lightness L* of 80, with a* = −1 (red is positive and green negative) and b* = 7 (yellow is positive and blue negative), for a chroma of 7.", "An opaque piece absorbs 38% of sunlight (AM1.5G), and a free film 10 nm thick, with its ε averaged over directions, would pass 27% of daylight.", "A sphere of it in water, far smaller than the wavelength, has a cross-section for absorption, in μm² for each μm³, of 22 from 400 to 700 nm and 4.8 from 700 to 1350 nm, as means over photon energy. It has no strong, clear peak between 0.5 and 5 eV, but rises to 79 by 5 eV. The sphere's plasmon needs ε₁ near −3.5 and a small ε₂.", "From 800 to 2500 nm the transitions between bands give a mean ε₂ of 39. Within that range their ε₂ is 62 at 0.5 eV, 45 at 0.75 eV, 42 at 1 eV, 31 at 1.25 eV and 24 at 1.5 eV.", "From 2.68 eV to 3.39 eV, ε₁ is negative for one polarisation and positive for another, and that is the widest of several such stretches. But to count as hyperbolic it has to be larger in size than ε₂ in both, and no such range is 0.05 eV wide. Within that stretch it comes nearest at 3.00 eV, where ε is −2.9 + 8.5i across c and 2.7 + 9.5i along c.", "These values are from the mean of the spectra on several k-meshes, whose plasma energies are 3.7, 3.7 and 4.0 eV."]}], "notes_on_the_results": {"notes": ["The free electrons' plasma energy is 3.94 eV (3.0 across c and 5.4 along c). The plasmon is given for light polarised along c, where the crystal conducts best. That polarisation's ε₁ first rises through zero at 2.26 eV, but with an ε₂ of 8.0 that is too damped to count as a plasmon. The lowest zero that is sharp, or has little loss, is the plasmon at 11.44 eV.", "Up to 8 eV, the mean ε₂ of the transitions between bands has a local peak of 10 at 3.3 eV. For light polarised along c, the ε₂ of the transitions between bands is already over 1 at 0.3 eV, the lowest energy that is looked at, so no onset is given. A clear window, in which it stays under 1 just above the plasmon, is looked for only where the plasmon lies under 5 eV.", "At 633 nm, depending on the polarisation, it reflects 63% across c and 57% along c, a contrast of 6 points.", "The absorption of a small sphere of it in water has no strong, clear peak between 0.5 and 5 eV, but rises to 81 μm² per μm³ by 5 eV. The sphere's plasmon needs ε₁ near −3.5 and a small ε₂.", "From 2.72 eV to 3.28 eV, ε₁ is negative for one polarisation and positive for another, and that is the widest of several such stretches. But to count as hyperbolic it has to be larger in size than ε₂ in both, and no such range is 0.05 eV wide. Within that stretch it comes nearest at 2.94 eV, where ε is −2.8 + 7.8i across c and 2.9 + 7.8i along c."]}, "run_times": {"this_property": ["Our DFT code, r²SCAN single point with independent-particle optics (11 atoms, 360 k-points, 166 bands, k·p interpolation between the k-points): 2.6 min on 4 vCPUs (AMD EPYC)."]}}